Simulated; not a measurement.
{"material": "amorphous B₀.₉Mg₀.₁O₀.₈₈N₀.₃₈ on Ge", "family": "amorphous insulators on silicon, germanium and other cubic channels", "design": {"channel": "Ge", "host": "B", "guest": "Mg", "share": 0.1, "nitrogen": 0.3}, "what": "one periodic stack of amorphous B₀.₉Mg₀.₁O₀.₈₈N₀.₃₈ and Ge(001), with two interfaces", "formula": "Mg8B69Ge88N33O78", "method": "A stack is periodic, with two abrupt interfaces on Ge(001), and has no native oxide, interlayer, hydrogen or fixed charge. The insulator has just enough extra anions to take the electrons of the faces' cut bonds. The insulator was melted and quenched between the faces by the learned potential PET-MAD, with every mass set to 25 u, under restraints that keep the channel whole, its back bonds free of anions, the anions apart and the film unpolarised. Then r²SCAN relaxed it for up to about eight steps at one k-point, with the channel's inner planes held, and lined up the two sides by the potentials at their atoms. The insulator's edges are medians over 6 cells of the glass alone, which PET-MAD quenched and r²SCAN relaxed. They are from PBE0 with 1/ε∞ of exact exchange, in one snapshot of PET-MAD's zero-point and 300 K vibrations. The channel's edges are HSE06's at r²SCAN's lattice, with the valence edge raised as spin–orbit coupling raises r²SCAN's. The code is our DFT code, but for the channel's lattice and spin–orbit shift and the glass's ε∞, which are VASP's.", "check_against_measurements": {"summary": "This method failed its check, against internal photoemission from one group on 12 channels and photoemission from seven groups on silicon. Between channels, a change in the insulator's conduction edge over the channel's valence edge was 0.68 eV off (root mean square), where 0.5 was allowed and predicting no change gives 0.70. A change of insulator was 0.69 eV off for electrons, against 0.64, and 0.87 for holes, against 0.92. Without silica, both were about twice as far off as predicting no change. Against internal photoemission, the conduction edges of insulators other than silica lay 0.5 eV too low on silicon, on average, and 0.5 eV too high on germanium. Barriers for holes were 0.7 eV too high on average, and Al₂O₃'s and HfO₂'s on silicon 0.9 to 2.3 eV too high. Nine of the alloy channels weren't compared, SiGe among them. The channel's gap, which the barrier for electrons subtracts, is unchecked, as are the density, the permittivity and the bonds.", "properties": {}}, "caveats": ["The potential feels no long-range field, and it sets where the ions near the interface end up, and so the interface's dipole. Melting eight pairs again in r²SCAN moved their mean barriers by up to 0.7 eV, and the standard errors leave that out.", "A stack has a gap if r²SCAN gives it over 0.3 eV at its one k-point. The others are averaged in, and the mean is unsound if they are the majority.", "By our own rule, a cell is partly crystallised if its cations' strongest Bragg peak is over half a perfect crystal's. Glassy ones have 0.15 to 0.4 of it, and some lie between.", "The hybrid's gaps of these glasses can miss those of real films by about 2 eV either way. Silica's is 9.9 eV against a measured 8.9 (Afanas'ev and Stesmans, 2000)."], "this_stack": {"electron_barrier_ev": null, "hole_barrier_ev": null, "r2scan_gap_at_one_k_point_ev": 0.034}, "mean_of_all_stacks": {"electron_barrier_ev": null, "hole_barrier_ev": null, "percent_with_a_gap": 0.0}, "partly_crystallised": false, "strongest_bragg_peak_of_the_cations": 0.108, "mean_atom_of_the_channel_faces": {"bonds_to_insulator_anions": 1.875, "bonds_to_insulator_cations": 0.125, "bonds_along_the_face": 0.25, "share_with_under_four_bonds": 0.0}, "largest_force_left_ev_angstrom": 0.148, "quench_ps": 13.8, "structure_from_learned_potential": {"lattice_angstrom": [[11.361, 0.0, 0.0], [0.0, 11.361, 0.0], [0.0, 0.0, 35.328]], "sites_fractional": [["Ge", 0.0183, 0.0211, 0.4014], ["Ge", 0.2335, 0.2276, 0.4041], ["Ge", 0.0246, 0.5156, 0.4077], ["Ge", 0.2259, 0.7275, 0.3986], ["Ge", 0.5364, 0.0227, 0.4031], ["Ge", 0.732, 0.2356, 0.3918], ["Ge", 0.5134, 0.5221, 0.403], ["Ge", 0.6913, 0.6767, 0.3919], ["Ge", 0.1292, 0.375, 0.3644], ["Ge", 0.3781, 0.1205, 0.3645], ["Ge", 0.1183, 0.8719, 0.3613], ["Ge", 0.3767, 0.6272, 0.3609], ["Ge", 0.6176, 0.3821, 0.359], ["Ge", 0.8773, 0.1202, 0.3589], ["Ge", 0.6322, 0.8687, 0.3628], ["Ge", 0.8787, 0.6164, 0.364], ["Ge", 0.0018, 0.2539, 0.3224], ["Ge", 0.251, 0.9971, 0.3232], ["Ge", 0.9941, 0.7474, 0.3222], ["Ge", 0.2511, 0.4988, 0.3226], ["Ge", 0.4943, 0.2487, 0.3221], ["Ge", 0.7503, 0.9951, 0.3211], ["Ge", 0.4986, 0.7559, 0.3216], ["Ge", 0.7547, 0.4978, 0.321], ["Ge", 0.125, 0.125, 0.2814], ["Ge", 0.375, 0.375, 0.2814], ["Ge", 0.125, 0.625, 0.2814], ["Ge", 0.375, 0.875, 0.2814], ["Ge", 0.625, 0.125, 0.2814], ["Ge", 0.875, 0.375, 0.2814], ["Ge", 0.625, 0.625, 0.2814], ["Ge", 0.875, 0.875, 0.2814], ["Ge", 0.0, 0.0, 0.2412], ["Ge", 0.25, 0.25, 0.2412], ["Ge", 0.0, 0.5, 0.2412], ["Ge", 0.25, 0.75, 0.2412], ["Ge", 0.5, 0.0, 0.2412], ["Ge", 0.75, 0.25, 0.2412], ["Ge", 0.5, 0.5, 0.2412], ["Ge", 0.75, 0.75, 0.2412], ["Ge", 0.125, 0.375, 0.201], ["Ge", 0.375, 0.125, 0.201], ["Ge", 0.125, 0.875, 0.201], ["Ge", 0.375, 0.625, 0.201], ["Ge", 0.625, 0.375, 0.201], ["Ge", 0.875, 0.125, 0.201], ["Ge", 0.625, 0.875, 0.201], ["Ge", 0.875, 0.625, 0.201], ["Ge", 0.0, 0.25, 0.1608], ["Ge", 0.25, 0.0, 0.1608], ["Ge", 0.0, 0.75, 0.1608], ["Ge", 0.25, 0.5, 0.1608], ["Ge", 0.5, 0.25, 0.1608], ["Ge", 0.75, 0.0, 0.1608], ["Ge", 0.5, 0.75, 0.1608], ["Ge", 0.75, 0.5, 0.1608], ["Ge", 0.125, 0.125, 0.1206], ["Ge", 0.375, 0.375, 0.1206], ["Ge", 0.125, 0.625, 0.1206], ["Ge", 0.375, 0.875, 0.1206], ["Ge", 0.625, 0.125, 0.1206], ["Ge", 0.875, 0.375, 0.1206], ["Ge", 0.625, 0.625, 0.1206], ["Ge", 0.875, 0.875, 0.1206], ["Ge", 0.0012, 0.0013, 0.0808], ["Ge", 0.2553, 0.2465, 0.079], ["Ge", 0.0102, 0.4913, 0.0782], ["Ge", 0.2593, 0.7435, 0.0804], ["Ge", 0.5005, 0.9989, 0.0788], ["Ge", 0.7604, 0.2447, 0.0781], ["Ge", 0.5109, 0.4879, 0.0818], ["Ge", 0.7539, 0.7484, 0.0807], ["Ge", 0.1395, 0.3674, 0.0337], ["Ge", 0.3763, 0.12, 0.0368], ["Ge", 0.1367, 0.8786, 0.0445], ["Ge", 0.3972, 0.6192, 0.0431], ["Ge", 0.6335, 0.3664, 0.0389], ["Ge", 0.8972, 0.1317, 0.0348], ["Ge", 0.6281, 0.8727, 0.0402], ["Ge", 0.8846, 0.6229, 0.0425], ["Ge", 0.0854, 0.1906, 0.9939], ["Ge", 0.2214, 0.0115, 0.9963], ["Ge", 0.9946, 0.7736, 0.0063], ["Ge", 0.3013, 0.4806, 0.9997], ["Ge", 0.4984, 0.2527, 0.9964], ["Ge", 0.7753, 0.9824, 0.003], ["Ge", 0.5439, 0.7145, 0.9999], ["Ge", 0.7455, 0.5165, 0.0032], ["B", 0.1125, 0.2322, 0.7009], ["N", 0.9776, 0.9329, 0.726], ["O", 0.4024, 0.4018, 0.4119], ["Mg", 0.6561, 0.245, 0.6324], ["N", 0.3465, 0.5619, 0.9525], ["O", 0.6386, 0.1403, 0.6731], ["O", 0.9818, 0.9552, 0.8319], ["O", 0.1472, 0.6551, 0.5821], ["B", 0.1481, 0.2127, 0.8025], ["B", 0.1517, 0.8057, 0.9483], ["B", 0.1282, 0.653, 0.4678], ["O", 0.3344, 0.6806, 0.5509], ["O", 0.587, 0.7836, 0.8296], ["O", 0.3423, 0.6378, 0.6821], ["N", 0.582, 0.2003, 0.8408], ["B", 0.2315, 0.5893, 0.9232], ["O", 0.7258, 0.2896, 0.7981], ["O", 0.1906, 0.92, 0.9561], ["O", 0.4935, 0.9681, 0.4474], ["O", 0.8686, 0.7786, 0.7624], ["O", 0.6837, 0.5725, 0.8854], ["O", 0.4404, 0.9703, 0.9367], ["B", 0.6476, 0.379, 0.7854], ["B", 0.9094, 0.834, 0.7322], ["O", 0.2159, 0.343, 0.5126], ["O", 0.1963, 0.5828, 0.7285], ["O", 0.1155, 0.1083, 0.8206], ["O", 0.8991, 0.7951, 0.4311], ["O", 0.2322, 0.1968, 0.7746], ["N", 0.2806, 0.2778, 0.4509], ["O", 0.5511, 0.3592, 0.6146], ["B", 0.7994, 0.7716, 0.4548], ["O", 0.9615, 0.4333, 0.5215], ["N", 0.6644, 0.1188, 0.9009], ["O", 0.2925, 0.8232, 0.4324], ["B", 0.2897, 0.8826, 0.7433], ["N", 0.8803, 0.8747, 0.9858], ["N", 0.418, 0.3837, 0.977], ["O", 0.635, 0.952, 0.4962], ["B", 0.0744, 0.5952, 0.7253], ["B", 0.4726, 0.514, 0.4843], ["O", 0.8666, 0.6586, 0.5964], ["B", 0.2285, 0.3894, 0.5483], ["N", 0.221, 0.8522, 0.5699], ["O", 0.4665, 0.563, 0.5193], ["B", 0.3109, 0.6622, 0.8604], ["O", 0.788, 0.1706, 0.6033], ["B", 0.0529, 0.3734, 0.5951], ["N", 0.091, 0.3241, 0.8084], ["B", 0.2739, 0.0313, 0.5104], ["B", 0.2558, 0.7217, 0.5807], ["B", 0.4422, 0.4726, 0.9493], ["B", 0.5785, 0.5079, 0.8917], ["N", 0.0559, 0.4436, 0.8675], ["O", 0.1279, 0.332, 0.7179], ["B", 0.7056, 0.777, 0.833], ["O", 0.8321, 0.3141, 0.4859], ["B", 0.5129, 0.484, 0.8237], ["B", 0.2936, 0.6391, 0.6468], ["N", 0.7035, 0.7017, 0.444], ["Mg", 0.9067, 0.2979, 0.813], ["O", 0.7973, 0.9651, 0.623], ["O", 0.5136, 0.4671, 0.8627], ["B", 0.8718, 0.3617, 0.4524], ["O", 0.0315, 0.6589, 0.695], ["N", 0.925, 0.4515, 0.9131], ["O", 0.2725, 0.5805, 0.8854], ["B", 0.2809, 0.6671, 0.7151], ["N", 0.9646, 0.4495, 0.4524], ["B", 0.1044, 0.8709, 0.5703], ["N", 0.4459, 0.1424, 0.8927], ["Mg", 0.7075, 0.7037, 0.9283], ["Mg", 0.7308, 0.9426, 0.9008], ["O", 0.9154, 0.1318, 0.8012], ["O", 0.3125, 0.1336, 0.9481], ["B", 0.3514, 0.6964, 0.9518], ["N", 0.7724, 0.8772, 0.8435], ["O", 0.699, 0.4644, 0.6461], ["O", 0.8599, 0.7738, 0.6961], ["O", 0.6021, 0.843, 0.9195], ["Mg", 0.6882, 0.7841, 0.7051], ["B", 0.7551, 0.2171, 0.8972], ["O", 0.5284, 0.7819, 0.4754], ["O", 0.7894, 0.2299, 0.8577], ["B", 0.0462, 0.0209, 0.7218], ["N", 0.1223, 0.1149, 0.7205], ["Mg", 0.8377, 0.84, 0.5885], ["O", 0.9968, 0.8865, 0.5718], ["O", 0.2276, 0.1383, 0.5017], ["N", 0.5275, 0.377, 0.8021], ["B", 0.1438, 0.638, 0.8224], ["O", 0.5339, 0.5704, 0.6204], ["B", 0.2187, 0.1, 0.7504], ["B", 0.9137, 0.6689, 0.6889], ["O", 0.0382, 0.68, 0.8203], ["B", 0.3251, 0.9259, 0.5685], ["B", 0.5854, 0.6892, 0.4599], ["O", 0.251, 0.2345, 0.8922], ["O", 0.0794, 0.5787, 0.494], ["O", 0.4261, 0.7055, 0.8617], ["B", 0.9051, 0.8937, 0.4565], ["B", 0.0023, 0.2041, 0.6391], ["B", 0.9147, 0.8268, 0.9488], ["B", 0.7639, 0.5653, 0.8519], ["B", 0.2277, 0.1958, 0.9284], ["N", 0.7848, 0.2846, 0.9271], ["O", 0.7604, 0.6656, 0.829], ["O", 0.8528, 0.5725, 0.675], ["O", 0.1193, 0.1287, 0.416], ["B", 0.244, 0.8388, 0.4675], ["O", 0.2441, 0.7021, 0.8317], ["N", 0.846, 0.479, 0.8427], ["O", 0.8338, 0.294, 0.5518], ["B", 0.9369, 0.5756, 0.5998], ["O", 0.2612, 0.9413, 0.4858], ["B", 0.0044, 0.4877, 0.4891], ["B", 0.7435, 0.5668, 0.6605], ["N", 0.5352, 0.154, 0.9581], ["N", 0.3218, 0.7238, 0.6182], ["B", 0.9281, 0.4526, 0.872], ["N", 0.026, 0.4969, 0.6043], ["B", 0.8678, 0.2496, 0.5862], ["O", 0.7349, 0.8615, 0.5481], ["B", 0.5049, 0.6962, 0.8333], ["B", 0.2404, 0.2499, 0.4895], ["B", 0.0016, 0.0726, 0.8166], ["O", 0.3803, 0.27, 0.8409], ["B", 0.5614, 0.1483, 0.8779], ["O", 0.84, 0.4317, 0.9748], ["N", 0.9738, 0.2764, 0.6054], ["O", 0.0057, 0.5417, 0.751], ["O", 0.1721, 0.7546, 0.483], ["B", 0.6522, 0.5676, 0.7499], ["N", 0.8204, 0.8566, 0.4841], ["O", 0.9651, 0.9922, 0.4483], ["B", 0.432, 0.0977, 0.9337], ["O", 0.5113, 0.5964, 0.8104], ["O", 0.8413, 0.8173, 0.9189], ["B", 0.4918, 0.278, 0.8264], ["Mg", 0.9094, 0.6317, 0.7899], ["O", 0.1201, 0.2231, 0.9444], ["N", 0.298, 0.7729, 0.7328], ["O", 0.1725, 0.5162, 0.8134], ["B", 0.3689, 0.5714, 0.5425], ["B", 0.8401, 0.07, 0.6252], ["B", 0.6996, 0.233, 0.8319], ["O", 0.1538, 0.3495, 0.5764], ["B", 0.8468, 0.3866, 0.9381], ["N", 0.0288, 0.7689, 0.9535], ["O", 0.3086, 0.4735, 0.5558], ["B", 0.053, 0.47, 0.9082], ["O", 0.6391, 0.9426, 0.7043], ["B", 0.3578, 0.2133, 0.875], ["B", 0.7308, 0.891, 0.5129], ["N", 0.2769, 0.9944, 0.7511], ["N", 0.2358, 0.718, 0.9377], ["Mg", 0.1422, 0.4267, 0.7612], ["O", 0.092, 0.2336, 0.6613], ["O", 0.8253, 0.3296, 0.4189], ["O", 0.5257, 0.7794, 0.633], ["N", 0.665, 0.632, 0.9789], ["B", 0.4189, 0.8019, 0.6153], ["B", 0.1133, 0.4246, 0.8317], ["N", 0.6927, 0.4674, 0.7627], ["N", 0.1323, 0.6254, 0.4275], ["O", 0.6237, 0.664, 0.7353], ["O", 0.4177, 0.8988, 0.5916], ["O", 0.333, 0.0185, 0.544], ["O", 0.9352, 0.1062, 0.6464], ["O", 0.6391, 0.1355, 0.4164], ["B", 0.372, 0.3644, 0.4473], ["B", 0.5549, 0.9025, 0.4736], ["B", 0.1352, 0.572, 0.6086], ["B", 0.8773, 0.3467, 0.5202], ["B", 0.6402, 0.0406, 0.6885], ["B", 0.6448, 0.1149, 0.9427], ["O", 0.7287, 0.0399, 0.9579], ["O", 0.541, 0.484, 0.9273], ["N", 0.4497, 0.7678, 0.9606], ["O", 0.1347, 0.5143, 0.9321], ["O", 0.206, 0.5562, 0.6387], ["B", 0.4979, 0.8672, 0.9374], ["O", 0.424, 0.4045, 0.4795], ["B", 0.5726, 0.6715, 0.6369], ["N", 0.5252, 0.5764, 0.4531], ["B", 0.588, 0.462, 0.6261], ["B", 0.8798, 0.9102, 0.835], ["O", 0.6758, 0.6692, 0.6584]]}, "structure_after_r2scan": {"lattice_angstrom": [[11.361, 0.0, 0.0], [0.0, 11.361, 0.0], [0.0, 0.0, 35.328]], "sites_fractional": [["Ge", 0.0137, 0.0224, 0.4016], ["Ge", 0.2285, 0.2283, 0.4045], ["Ge", 0.0173, 0.5205, 0.4089], ["Ge", 0.2206, 0.7285, 0.4018], ["Ge", 0.5341, 0.0253, 0.4022], ["Ge", 0.7313, 0.2311, 0.3914], ["Ge", 0.5094, 0.5198, 0.4039], ["Ge", 0.687, 0.6744, 0.3923], ["Ge", 0.1247, 0.3786, 0.3654], ["Ge", 0.3755, 0.1238, 0.3643], ["Ge", 0.1177, 0.8729, 0.3624], ["Ge", 0.3721, 0.6278, 0.3629], ["Ge", 0.6168, 0.3815, 0.3602], ["Ge", 0.876, 0.1184, 0.3575], ["Ge", 0.6316, 0.8692, 0.3628], ["Ge", 0.876, 0.6202, 0.3638], ["Ge", 0.0022, 0.2545, 0.3226], ["Ge", 0.2502, 0.9973, 0.3235], ["Ge", 0.9946, 0.7484, 0.3227], ["Ge", 0.2498, 0.4993, 0.3233], ["Ge", 0.4954, 0.2496, 0.3224], ["Ge", 0.7484, 0.9929, 0.3208], ["Ge", 0.4968, 0.7545, 0.3226], ["Ge", 0.7535, 0.4978, 0.3218], ["Ge", 0.125, 0.125, 0.2814], ["Ge", 0.375, 0.375, 0.2814], ["Ge", 0.125, 0.625, 0.2814], ["Ge", 0.375, 0.875, 0.2814], ["Ge", 0.625, 0.125, 0.2814], ["Ge", 0.875, 0.375, 0.2814], ["Ge", 0.625, 0.625, 0.2814], ["Ge", 0.875, 0.875, 0.2814], ["Ge", 0.0, 0.0, 0.2412], ["Ge", 0.25, 0.25, 0.2412], ["Ge", 0.0, 0.5, 0.2412], ["Ge", 0.25, 0.75, 0.2412], ["Ge", 0.5, 0.0, 0.2412], ["Ge", 0.75, 0.25, 0.2412], ["Ge", 0.5, 0.5, 0.2412], ["Ge", 0.75, 0.75, 0.2412], ["Ge", 0.125, 0.375, 0.201], ["Ge", 0.375, 0.125, 0.201], ["Ge", 0.125, 0.875, 0.201], ["Ge", 0.375, 0.625, 0.201], ["Ge", 0.625, 0.375, 0.201], ["Ge", 0.875, 0.125, 0.201], ["Ge", 0.625, 0.875, 0.201], ["Ge", 0.875, 0.625, 0.201], ["Ge", 0.0, 0.25, 0.1608], ["Ge", 0.25, 0.0, 0.1608], ["Ge", 0.0, 0.75, 0.1608], ["Ge", 0.25, 0.5, 0.1608], ["Ge", 0.5, 0.25, 0.1608], ["Ge", 0.75, 0.0, 0.1608], ["Ge", 0.5, 0.75, 0.1608], ["Ge", 0.75, 0.5, 0.1608], ["Ge", 0.125, 0.125, 0.1206], ["Ge", 0.375, 0.375, 0.1206], ["Ge", 0.125, 0.625, 0.1206], ["Ge", 0.375, 0.875, 0.1206], ["Ge", 0.625, 0.125, 0.1206], ["Ge", 0.875, 0.375, 0.1206], ["Ge", 0.625, 0.625, 0.1206], ["Ge", 0.875, 0.875, 0.1206], ["Ge", 0.9992, 0.001, 0.0812], ["Ge", 0.2512, 0.2505, 0.0803], ["Ge", 0.005, 0.4961, 0.0787], ["Ge", 0.2545, 0.747, 0.0809], ["Ge", 0.4967, 0.0013, 0.08], ["Ge", 0.7563, 0.2494, 0.079], ["Ge", 0.507, 0.4911, 0.0823], ["Ge", 0.7497, 0.7523, 0.0802], ["Ge", 0.1323, 0.3717, 0.0356], ["Ge", 0.3705, 0.1229, 0.0391], ["Ge", 0.1312, 0.8786, 0.0434], ["Ge", 0.3895, 0.6221, 0.0441], ["Ge", 0.6269, 0.3693, 0.0393], ["Ge", 0.8855, 0.1296, 0.0369], ["Ge", 0.6185, 0.8759, 0.0397], ["Ge", 0.8788, 0.6263, 0.0413], ["Ge", 0.07, 0.1917, 0.001], ["Ge", 0.2147, 0.0234, 0.9979], ["Ge", 0.9795, 0.7829, 0.0055], ["Ge", 0.2953, 0.4823, 0.0016], ["Ge", 0.4878, 0.2529, 0.9988], ["Ge", 0.7601, 0.991, 0.0023], ["Ge", 0.5299, 0.719, 0.9999], ["Ge", 0.7332, 0.5229, 0.0035], ["B", 0.0739, 0.2814, 0.7016], ["N", 0.9361, 0.9832, 0.7318], ["O", 0.4016, 0.3982, 0.413], ["Mg", 0.6112, 0.2296, 0.612], ["N", 0.3471, 0.5653, 0.9573], ["O", 0.5675, 0.1388, 0.6541], ["O", 0.913, 0.0, 0.8223], ["O", 0.1225, 0.6723, 0.581], ["B", 0.097, 0.2487, 0.8012], ["B", 0.1367, 0.8199, 0.9506], ["B", 0.0922, 0.6764, 0.4679], ["O", 0.3107, 0.6929, 0.5498], ["O", 0.5417, 0.8028, 0.8356], ["O", 0.3014, 0.6756, 0.6836], ["N", 0.5421, 0.2224, 0.8435], ["B", 0.1737, 0.6211, 0.9221], ["O", 0.6721, 0.3204, 0.7982], ["O", 0.1738, 0.9332, 0.9579], ["O", 0.4794, 0.9664, 0.4445], ["O", 0.8405, 0.8504, 0.7794], ["O", 0.6511, 0.5891, 0.8846], ["O", 0.4138, 0.9741, 0.938], ["B", 0.5878, 0.4063, 0.7867], ["B", 0.8702, 0.8896, 0.7435], ["O", 0.1822, 0.3627, 0.508], ["O", 0.1645, 0.6363, 0.7344], ["O", 0.0543, 0.1459, 0.8158], ["O", 0.8918, 0.7978, 0.4318], ["O", 0.1922, 0.2343, 0.7765], ["N", 0.2711, 0.2817, 0.4512], ["O", 0.5846, 0.3895, 0.6083], ["B", 0.7899, 0.7774, 0.4547], ["O", 0.917, 0.4593, 0.5207], ["N", 0.639, 0.1323, 0.9007], ["O", 0.2824, 0.8228, 0.4368], ["B", 0.2589, 0.9342, 0.7397], ["N", 0.8609, 0.8792, 0.9859], ["N", 0.4084, 0.3821, 0.9797], ["O", 0.6219, 0.962, 0.493], ["B", 0.0445, 0.6577, 0.7317], ["B", 0.457, 0.5213, 0.4845], ["O", 0.8427, 0.6849, 0.5976], ["B", 0.1946, 0.4085, 0.544], ["N", 0.2036, 0.8677, 0.5677], ["O", 0.4442, 0.5766, 0.5183], ["B", 0.2663, 0.6945, 0.8632], ["O", 0.7712, 0.1714, 0.5989], ["B", 0.02, 0.3956, 0.5923], ["N", 0.045, 0.3629, 0.8071], ["B", 0.2553, 0.0473, 0.5092], ["B", 0.2324, 0.7364, 0.5791], ["B", 0.4362, 0.4755, 0.9529], ["B", 0.5503, 0.521, 0.894], ["N", 0.0165, 0.4687, 0.8686], ["O", 0.0989, 0.3783, 0.7193], ["B", 0.6611, 0.7964, 0.8321], ["O", 0.8143, 0.3194, 0.4834], ["B", 0.4608, 0.5079, 0.8289], ["B", 0.2591, 0.6656, 0.6474], ["N", 0.6966, 0.7031, 0.4441], ["Mg", 0.855, 0.3353, 0.8085], ["O", 0.7914, 0.976, 0.6263], ["O", 0.469, 0.4927, 0.8681], ["B", 0.8633, 0.3636, 0.4507], ["O", 0.0051, 0.7338, 0.7041], ["N", 0.8814, 0.4809, 0.913], ["O", 0.2155, 0.6112, 0.8862], ["B", 0.2473, 0.7133, 0.7164], ["N", 0.9469, 0.4591, 0.4523], ["B", 0.0881, 0.8914, 0.5674], ["N", 0.4171, 0.1534, 0.8966], ["Mg", 0.6892, 0.7193, 0.9281], ["Mg", 0.712, 0.9512, 0.8936], ["O", 0.8651, 0.1783, 0.7891], ["O", 0.2891, 0.137, 0.9535], ["B", 0.3365, 0.6948, 0.9535], ["N", 0.7347, 0.8921, 0.8383], ["O", 0.713, 0.5091, 0.645], ["O", 0.815, 0.8103, 0.7154], ["O", 0.5854, 0.8594, 0.9211], ["Mg", 0.6382, 0.8169, 0.7067], ["B", 0.7298, 0.2262, 0.8933], ["O", 0.5222, 0.7853, 0.4751], ["O", 0.7528, 0.2467, 0.8542], ["B", 0.0024, 0.0712, 0.7236], ["N", 0.0812, 0.1626, 0.721], ["Mg", 0.8246, 0.8619, 0.587], ["O", 0.9812, 0.9107, 0.5698], ["O", 0.2092, 0.1576, 0.5055], ["N", 0.4747, 0.4011, 0.8074], ["B", 0.1023, 0.6731, 0.8264], ["O", 0.5359, 0.5915, 0.6199], ["B", 0.1796, 0.1469, 0.7496], ["B", 0.8862, 0.7263, 0.699], ["O", 0.9956, 0.7128, 0.8285], ["B", 0.3097, 0.9371, 0.5661], ["B", 0.5777, 0.6916, 0.4597], ["O", 0.218, 0.2364, 0.8985], ["O", 0.0284, 0.6121, 0.4937], ["O", 0.3806, 0.7299, 0.8681], ["B", 0.8953, 0.898, 0.4563], ["B", 0.9668, 0.2392, 0.6397], ["B", 0.8963, 0.8397, 0.9477], ["B", 0.7215, 0.5853, 0.8499], ["B", 0.2001, 0.1981, 0.9345], ["N", 0.776, 0.2923, 0.9221], ["O", 0.7099, 0.6806, 0.8256], ["O", 0.8422, 0.6326, 0.6794], ["O", 0.1153, 0.1289, 0.4162], ["B", 0.2179, 0.8552, 0.4677], ["O", 0.2042, 0.7375, 0.834], ["N", 0.8107, 0.5038, 0.8408], ["O", 0.8052, 0.3035, 0.5492], ["B", 0.9084, 0.5975, 0.5995], ["O", 0.2343, 0.9629, 0.4832], ["B", 0.9667, 0.5111, 0.4887], ["B", 0.7374, 0.6118, 0.6624], ["N", 0.5173, 0.1495, 0.9606], ["N", 0.297, 0.7392, 0.6172], ["B", 0.8887, 0.4798, 0.8712], ["N", 0.9965, 0.5178, 0.6036], ["B", 0.8433, 0.2603, 0.5832], ["O", 0.7215, 0.8905, 0.5472], ["B", 0.4586, 0.7188, 0.839], ["B", 0.2188, 0.2642, 0.4887], ["B", 0.9395, 0.1097, 0.8078], ["O", 0.3393, 0.2868, 0.8476], ["B", 0.5299, 0.1631, 0.8797], ["O", 0.8128, 0.4209, 0.9754], ["N", 0.943, 0.2979, 0.6037], ["O", 0.9701, 0.5996, 0.7548], ["O", 0.1303, 0.783, 0.4814], ["B", 0.5944, 0.6012, 0.7531], ["N", 0.8084, 0.8643, 0.4836], ["O", 0.955, 0.9969, 0.4478], ["B", 0.4094, 0.1007, 0.9362], ["O", 0.4552, 0.6201, 0.8155], ["O", 0.8217, 0.8324, 0.9182], ["B", 0.4479, 0.2989, 0.8314], ["Mg", 0.8707, 0.6619, 0.7974], ["O", 0.0945, 0.2252, 0.9514], ["N", 0.2709, 0.823, 0.7316], ["O", 0.1298, 0.553, 0.8154], ["B", 0.3439, 0.5841, 0.5404], ["B", 0.8241, 0.0854, 0.6258], ["B", 0.6556, 0.2559, 0.8309], ["O", 0.1172, 0.3712, 0.5716], ["B", 0.8192, 0.3972, 0.937], ["N", 0.0124, 0.7855, 0.9524], ["O", 0.2802, 0.4865, 0.5523], ["B", 0.0104, 0.4962, 0.9084], ["O", 0.5926, 0.9751, 0.7008], ["B", 0.3244, 0.2219, 0.8803], ["B", 0.7182, 0.907, 0.5111], ["N", 0.2501, 0.0477, 0.747], ["N", 0.2164, 0.7237, 0.9438], ["Mg", 0.1049, 0.4743, 0.7621], ["O", 0.0472, 0.2861, 0.6629], ["O", 0.8349, 0.3195, 0.4166], ["O", 0.4973, 0.796, 0.6357], ["N", 0.6548, 0.6398, 0.9792], ["B", 0.3954, 0.8156, 0.615], ["B", 0.0717, 0.4578, 0.8319], ["N", 0.6245, 0.4941, 0.7625], ["N", 0.118, 0.6334, 0.4298], ["O", 0.5815, 0.7063, 0.7421], ["O", 0.3995, 0.9106, 0.5906], ["O", 0.3229, 0.0271, 0.5409], ["O", 0.9074, 0.1378, 0.6488], ["O", 0.6389, 0.1337, 0.4173], ["B", 0.3638, 0.3666, 0.4481], ["B", 0.5434, 0.9059, 0.4715], ["B", 0.1049, 0.5935, 0.6084], ["B", 0.8465, 0.3611, 0.5182], ["B", 0.581, 0.0555, 0.677], ["B", 0.6255, 0.1179, 0.9429], ["O", 0.7194, 0.057, 0.9578], ["O", 0.5348, 0.4832, 0.9302], ["N", 0.4346, 0.771, 0.9606], ["O", 0.0887, 0.5419, 0.9338], ["O", 0.1695, 0.5841, 0.6405], ["B", 0.4783, 0.8747, 0.938], ["O", 0.4089, 0.4113, 0.4809], ["B", 0.5567, 0.6939, 0.6382], ["N", 0.5177, 0.5784, 0.4538], ["B", 0.6086, 0.4914, 0.6236], ["B", 0.8309, 0.9179, 0.8147], ["O", 0.6542, 0.7025, 0.6627]]}, "definitions": "The barrier for holes is the channel's valence edge less the insulator's, and that for electrons is the insulator's conduction edge less the channel's. By our own rule, the glass's valence edge passes over one filled level for every 20 anions, which in oxides usually puts it 0.2 to 0.7 eV under the highest, and with nitrogen can put it further. Its conduction edge passes over up to as many empty levels that are spread over fewer than ten atoms.", "notes_on_the_results": {"why_null": "Most of this design's stacks have no gap, so charge can cross their interfaces and pin the line-up. The mean barriers are left null, as are those of each stack with no gap."}, "run_times": ["r²SCAN and HSE06 on the channel's crystal in our DFT code (8 atoms): 44 s on 16 vCPUs (Intel Xeon).", "melt, quench and vibrations of the glass with PET-MAD, 6 runs (138 atoms): 2,849 to 3,872 s each on 4 vCPUs (AMD EPYC).", "r²SCAN relaxation of the glass in our DFT code, 6 runs (138 atoms): 164 to 1,319 s each on 16 vCPUs (AMD EPYC, Intel Xeon).", "levels of the glass in our DFT code, once with HSE06 and twice with dielectric-dependent PBE0, 6 runs (138 atoms): 234 to 450 s each on 16 vCPUs (AMD EPYC).", "melt and quench of the insulator on the channel with PET-MAD, 10 runs (276 atoms): 718 to 1,959 s each on 16 vCPUs (AMD EPYC, Intel Xeon).", "r²SCAN relaxation of the stack in our DFT code, 10 runs (276 atoms): 259 to 540 s each on 16 vCPUs (AMD EPYC, Intel Xeon)."]}